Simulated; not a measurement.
{"formula": "LaPt2B", "space_group": "P6_222", "property": "electron–phonon coupling and superconductivity", "method": {"name": "Harmonic phonons and their coupling to the electrons by linear response in r²SCAN, without spin–orbit coupling, and then the isotropic Eliashberg equations, with an assumed μ* of 0.13, the conventional value (arXiv:cond-mat/9604124), which we take at the phonons' root mean square energy", "program": "dft", "known_error": "In our tests on 39 superconductors it gave 0.3 to 5.5 times the measured transition temperature, and typically 1.3 times, on 20 its λ was typically 1.5 times the value inferred from experiment, and a few metals that hardly superconduct, or don't, got transitions of up to 12 K."}, "notes": ["The mesh of phonons stands for a supercell 11 Å wide. The electrons' smearing of 0.4 eV, with which the phonons were calculated, can hide a weak charge-density wave. For the sums over the Fermi surface, the phonons and their coupling were interpolated onto a much denser mesh.", "Spin–orbit coupling is left out, which may matter with Pt.", "A transition temperature of zero means that none was found down to 0.1 K."], "structure": {"cell": {"a": 5.553, "c": 7.978}, "sites": [["La", "3c", 0.5, 0, 0], ["Pt", "6i", 0.1544, 0.3088, 0], ["B", "3d", 0.5, 0, 0.5]], "relaxed_in": "r²SCAN", "starting_structure": "a measured one from the Crystallography Open Database"}, "values": {"electron_phonon_coupling_lambda": 0.31, "lambda_by_the_element_that_moves": {"La": 0.07, "Pt": 0.2, "B": 0.04}, "three_lowest_branches_share_of_lambda_percent": 23, "most_strongly_coupled_share_of_the_zone_that_gives_half_of_lambda_percent": 33, "superconducting_temperature_K": 0.0, "superconducting_temperature_at_other_mu_star_K": {"0.10": 0, "0.16": 0}, "superconducting_temperature_anisotropic_K": 0.0, "sommerfeld_coefficient_with_phonon_enhancement_mJ_per_K2_per_mol_of_formula_units": 3.3, "states_of_both_spins_at_fermi_level_per_eV_per_atom": 0.26, "plasma_energy_eV": 2.7, "root_mean_square_fermi_speed_1e6_m_per_s": 0.44, "coupling_weighted_logarithmic_mean_phonon_energy_meV": 11, "coupling_weighted_root_mean_square_phonon_energy_meV": 24, "lambda_times_mean_square_phonon_energy_meV2": 180, "phonon_energy_below_which_half_of_lambda_lies_meV": 9.9, "highest_phonon_energy_meV": 78}, "ground_state": {"method": "r²SCAN", "program": "dft", "energy_above_hull_meV_per_atom": 0, "magnetic_order": "none"}, "notes_on_the_results": {"notes": ["With an eighth of the points on the mesh for the Fermi surface, λ comes out within 1%. The full mesh's density of states is within 3% of the converged one. The phonons' own mesh wasn't refined."]}, "run_times": {"this_property": ["r²SCAN single point, 2 runs (12 atoms): 9 s (48 k-points) and 33 s (567 k-points) on 4 vCPUs (Intel Xeon).", "r²SCAN relaxation (12 atoms, 245 k-points, 3 steps): 9 s on 16 vCPUs (AMD EPYC).", "r²SCAN DFPT electron–phonon coupling with its ground state, Boltzmann resistivity and Eliashberg equations (12 atoms, 6×6×6 k-mesh, 2×2×2 q-mesh, 16×16×16 fine k- and q-mesh): 30 min on 60 vCPUs (Intel Xeon).", "Together these used 30 vCPU-hours."]}}